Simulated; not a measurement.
{"formula": "Rb3K2PuO6", "space_group": "C2/m", "property": "Bader charges", "method": {"name": "r²SCAN+U (U = 1 eV on Pu), with Bader's analysis of the density", "program": "our DFT code", "known_error": "In our tests on over 100 crystals, our DFT code's and VASP's mean charges of an element differed by 0.01 e in the median, and by about 0.3 e at most, in perchlorates, where our DFT code's match a calculation with all the electrons."}, "notes": ["A Bader charge is not an oxidation state: in a salt it's usually smaller, and in an alloy it also counts how the atoms share the space.", "Our own script averages the atoms' charges, and gives any maximum of the density on a bond between two like atoms of a non-metal or metalloid to those atoms.", "The values leave out spin–orbit coupling.", "The remaining notes are on the crystal's structure and ground state.", "With spin–orbit coupling a gap in r²SCAN+U is usually too narrow, so it needn't be nearer the real one than the gap without.", "r²SCAN+U can choose the wrong magnetic order, or give one to a crystal that really has none."], "caution": "The crystal's structure or ground state is in some doubt; see the notes after the results.", "values": {"mean_charges_e": {"Rb": 0.83, "K": 0.83, "Pu": 2.7, "O": -1.14}, "mean_basin_volumes_Å3": {"Rb": 25.8, "K": 19.3, "Pu": 13.3, "O": 16.5}}, "structure": {"cell": {"a": 6.552, "b": 11.216, "c": 6.583, "beta": 109.21}, "sites": [["Rb", "2a", 0, 0, 0], ["Rb", "4g", 0, 0.3256, 0], ["K", "4h", 0, 0.1656, 0.5], ["Pu", "2d", 0, 0.5, 0.5], ["O", "4i", 0.3133, 0, 0.6912], ["O", "8j", 0.1896, 0.3725, 0.6879]], "relaxed_in": "r²SCAN+U (U = 1 eV on Pu)", "starting_structure": "a calculated one from the Alexandria database"}, "ground_state": {"method": "r²SCAN+U", "program": "our DFT code", "energy_above_hull_meV_per_atom": 0, "magnetic_order": "ferromagnetic", "kind_of_order_is_decided_in_this_method": false}, "notes_on_the_results": {"notes": ["The remaining notes are on the crystal's structure and ground state.", "The ground state's moments on plutonium are the spins alone, without the orbital moments that spin–orbit coupling brings. The real moments on plutonium, and their order, may be quite different, or they may vanish.", "The magnetic order is undecided, since the lowest states are too close to rank with confidence."]}, "run_times": {"this_property": ["Our DFT code, r²SCAN+U single point with Bader charges (12 atoms, 192 k-points, spin-polarised): 21 s on 16 vCPUs (Intel Xeon)."]}}